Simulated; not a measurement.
{"series": "Wet etching by HF, with 4 further water molecules: Ge(SiH₃)–SiH₃, with H or OH on the centre", "what_changes": "the number of OH groups on the centre", "about": "These values are gathered from the members' own records, and the series may have further members that aren't given here. A pair of members is compared in the methods that have both. The methods disagree on it if two put it in opposite orders, each by more than any stated margin, and it's otherwise too close to tell if one is within that margin. Signs are counted likewise. A percentage is null where the mean size is within the margin. Agreement between methods doesn't show that they're right.", "quantities": [{"quantity": "the free-energy barrier at 25 °C, in kJ/mol, as the largest rise from the separate reactants, their complex or an intermediate", "methods_and_checks": ["Each cluster is a free molecule, whose name gives the bond that breaks after a dash, or as atoms 1 and 2 of its SMILES, and one step's rate isn't a film's etch rate. The functionals' values are def2-TZVPD single points by PySCF 2.15.1, in SMD water unless another continuum is named, on B3LYP-D4's structures, which a learned potential proposed, and with B3LYP-D4's vibrations. Any CCSD(T) is Psi4 1.11's DLPNO, with MP2's correction to the basis limit and ωB97M-V's solvation. The separate reactants are the cluster alone, and the etchant with its waters, each at 1 mol/L but for water, which is pure. Every method's barrier is along the path whose top is the lowest found by ωB97M-V, though it may start from a minimum beside that path, and every method's highest free energy is on that same path, which needn't be the lowest by the other methods. These calculations missed their check against measurements. ωB97M-V's barriers are 13 kJ/mol (17%) off on average for molecules in water, and order 49 of 53 clearly different pairs rightly, but its differences are about as far off as the measured ones are large. Against films' etch rates it's 27 kJ/mol (30%) off for Si, Ge and their compounds, and 44 (54%) too low for metals' oxides. It orders only 24 of 35 clear pairs of films rightly, and wrongly makes nitride faster than silica in dilute HF, and Ge slower than Si in H₂O₂."], "members": [{"member": "GeH₂(SiH₃)–SiH₃", "note": "Direct.", "ωB97M-V": 172.1, "PBE0-D3(BJ)": 173.2, "r²SCAN-D4": 164.9, "LC-ωPBE-D3(BJ)": 180.2, "ωB97M-V in C-PCM": 182.5}, {"member": "Ge(SiH₃)(OH)₂–SiH₃", "note": "Direct.", "ωB97M-V": 147.1, "PBE0-D3(BJ)": 144.9, "r²SCAN-D4": 139.5, "LC-ωPBE-D3(BJ)": 162.8, "ωB97M-V in C-PCM": 155.0}], "agreement": {"margin": 4.0, "all methods": {"on_each_member's_sign": {"agree": 2, "disagree": 0}, "on_each_pair's_order": {"agree": 1, "disagree": 0}}, "PBE0-D3(BJ) against ωB97M-V": {"on_each_member's_sign": {"agree": 2, "disagree": 0}, "on_each_pair's_order": {"agree": 1, "disagree": 0}, "mean_difference": -0.55, "mean_absolute_difference_as_percent_of_the_mean_size": 1.0, "mean_absolute_difference_in_changes_between_members_as_percent_of_their_mean_size": 13.2}, "r²SCAN-D4 against ωB97M-V": {"on_each_member's_sign": {"agree": 2, "disagree": 0}, "on_each_pair's_order": {"agree": 1, "disagree": 0}, "mean_difference": -7.4, "mean_absolute_difference_as_percent_of_the_mean_size": 4.6, "mean_absolute_difference_in_changes_between_members_as_percent_of_their_mean_size": 1.6}, "LC-ωPBE-D3(BJ) against ωB97M-V": {"on_each_member's_sign": {"agree": 2, "disagree": 0}, "on_each_pair's_order": {"agree": 1, "disagree": 0}, "mean_difference": 11.9, "mean_absolute_difference_as_percent_of_the_mean_size": 7.5, "mean_absolute_difference_in_changes_between_members_as_percent_of_their_mean_size": 30.4}, "ωB97M-V in C-PCM against ωB97M-V": {"on_each_member's_sign": {"agree": 2, "disagree": 0}, "on_each_pair's_order": {"agree": 1, "disagree": 0}, "mean_difference": 9.15, "mean_absolute_difference_as_percent_of_the_mean_size": 5.7, "mean_absolute_difference_in_changes_between_members_as_percent_of_their_mean_size": 10.0}}}, {"quantity": "the path's highest free energy above the separate reactants at 25 °C, in kJ/mol", "methods_and_checks": ["Each cluster is a free molecule, whose name gives the bond that breaks after a dash, or as atoms 1 and 2 of its SMILES, and one step's rate isn't a film's etch rate. The functionals' values are def2-TZVPD single points by PySCF 2.15.1, in SMD water unless another continuum is named, on B3LYP-D4's structures, which a learned potential proposed, and with B3LYP-D4's vibrations. Any CCSD(T) is Psi4 1.11's DLPNO, with MP2's correction to the basis limit and ωB97M-V's solvation. The separate reactants are the cluster alone, and the etchant with its waters, each at 1 mol/L but for water, which is pure. Every method's barrier is along the path whose top is the lowest found by ωB97M-V, though it may start from a minimum beside that path, and every method's highest free energy is on that same path, which needn't be the lowest by the other methods. These calculations missed their check against measurements. ωB97M-V's barriers are 13 kJ/mol (17%) off on average for molecules in water, and order 49 of 53 clearly different pairs rightly, but its differences are about as far off as the measured ones are large. Against films' etch rates it's 27 kJ/mol (30%) off for Si, Ge and their compounds, and 44 (54%) too low for metals' oxides. It orders only 24 of 35 clear pairs of films rightly, and wrongly makes nitride faster than silica in dilute HF, and Ge slower than Si in H₂O₂."], "members": [{"member": "GeH₂(SiH₃)–SiH₃", "ωB97M-V": 172.1, "PBE0-D3(BJ)": 173.2, "r²SCAN-D4": 164.9, "LC-ωPBE-D3(BJ)": 180.2, "ωB97M-V in C-PCM": 182.5}, {"member": "Ge(SiH₃)(OH)₂–SiH₃", "ωB97M-V": 147.1, "PBE0-D3(BJ)": 144.9, "r²SCAN-D4": 139.5, "LC-ωPBE-D3(BJ)": 162.8, "ωB97M-V in C-PCM": 155.0}], "agreement": {"margin": 4.0, "all methods": {"on_each_member's_sign": {"agree": 2, "disagree": 0}, "on_each_pair's_order": {"agree": 1, "disagree": 0}}, "PBE0-D3(BJ) against ωB97M-V": {"on_each_member's_sign": {"agree": 2, "disagree": 0}, "on_each_pair's_order": {"agree": 1, "disagree": 0}, "mean_difference": -0.55, "mean_absolute_difference_as_percent_of_the_mean_size": 1.0, "mean_absolute_difference_in_changes_between_members_as_percent_of_their_mean_size": 13.2}, "r²SCAN-D4 against ωB97M-V": {"on_each_member's_sign": {"agree": 2, "disagree": 0}, "on_each_pair's_order": {"agree": 1, "disagree": 0}, "mean_difference": -7.4, "mean_absolute_difference_as_percent_of_the_mean_size": 4.6, "mean_absolute_difference_in_changes_between_members_as_percent_of_their_mean_size": 1.6}, "LC-ωPBE-D3(BJ) against ωB97M-V": {"on_each_member's_sign": {"agree": 2, "disagree": 0}, "on_each_pair's_order": {"agree": 1, "disagree": 0}, "mean_difference": 11.9, "mean_absolute_difference_as_percent_of_the_mean_size": 7.5, "mean_absolute_difference_in_changes_between_members_as_percent_of_their_mean_size": 30.4}, "ωB97M-V in C-PCM against ωB97M-V": {"on_each_member's_sign": {"agree": 2, "disagree": 0}, "on_each_pair's_order": {"agree": 1, "disagree": 0}, "mean_difference": 9.15, "mean_absolute_difference_as_percent_of_the_mean_size": 5.7, "mean_absolute_difference_in_changes_between_members_as_percent_of_their_mean_size": 10.0}}}, {"quantity": "the free energy of the whole reaction with the neutral reagent, between separate molecules with no explicit water at 25 °C, in kJ/mol", "methods_and_checks": ["Each cluster is a free molecule, whose name gives the bond that breaks after a dash, or as atoms 1 and 2 of its SMILES, and one step's rate isn't a film's etch rate. The functionals' values are def2-TZVPD single points by PySCF 2.15.1, in SMD water unless another continuum is named, on B3LYP-D4's structures, which a learned potential proposed, and with B3LYP-D4's vibrations. Any CCSD(T) is Psi4 1.11's DLPNO, with MP2's correction to the basis limit and ωB97M-V's solvation. The separate reactants are the cluster alone, and the etchant with its waters, each at 1 mol/L but for water, which is pure.", "Against eight measured equilibria, ωB97M-V's net reactions are 28 kJ/mol (109%) too favourable for the four in which HF replaces a borate's OH, and 6 (47%) off on average for the rest.", "Against the NBS tables (Wagman et al., J. Phys. Chem. Ref. Data 11, Suppl. 2, 1982), ωB97M-V in SMD hydrates a lone HF 14 kJ/mol (43%) too weakly, and a water 4 kJ/mol (16%) too strongly, which by itself makes the side with HF too high."], "members": [{"member": "GeH₂(SiH₃)–SiH₃", "ωB97M-V": -35.2, "PBE0-D3(BJ)": -17.0, "r²SCAN-D4": -30.0, "LC-ωPBE-D3(BJ)": -25.3, "CCSD(T)": -23.0, "ωB97M-V in C-PCM": -32.1}, {"member": "Ge(SiH₃)(OH)₂–SiH₃", "ωB97M-V": -73.9, "PBE0-D3(BJ)": -56.6, "r²SCAN-D4": -72.8, "LC-ωPBE-D3(BJ)": -64.5, "CCSD(T)": -65.0, "ωB97M-V in C-PCM": -73.4}], "agreement": {"margin": 4.0, "all methods": {"on_each_member's_sign": {"agree": 2, "disagree": 0}, "on_each_pair's_order": {"agree": 1, "disagree": 0}}, "PBE0-D3(BJ) against ωB97M-V": {"on_each_member's_sign": {"agree": 2, "disagree": 0}, "on_each_pair's_order": {"agree": 1, "disagree": 0}, "mean_difference": 17.8, "mean_absolute_difference_as_percent_of_the_mean_size": 32.5, "mean_absolute_difference_in_changes_between_members_as_percent_of_their_mean_size": 2.3}, "r²SCAN-D4 against ωB97M-V": {"on_each_member's_sign": {"agree": 2, "disagree": 0}, "on_each_pair's_order": {"agree": 1, "disagree": 0}, "mean_difference": 3.15, "mean_absolute_difference_as_percent_of_the_mean_size": 5.8, "mean_absolute_difference_in_changes_between_members_as_percent_of_their_mean_size": 10.6}, "LC-ωPBE-D3(BJ) against ωB97M-V": {"on_each_member's_sign": {"agree": 2, "disagree": 0}, "on_each_pair's_order": {"agree": 1, "disagree": 0}, "mean_difference": 9.65, "mean_absolute_difference_as_percent_of_the_mean_size": 17.7, "mean_absolute_difference_in_changes_between_members_as_percent_of_their_mean_size": 1.3}, "CCSD(T) against ωB97M-V": {"on_each_member's_sign": {"agree": 2, "disagree": 0}, "on_each_pair's_order": {"agree": 1, "disagree": 0}, "mean_difference": 10.6, "mean_absolute_difference_as_percent_of_the_mean_size": 19.3, "mean_absolute_difference_in_changes_between_members_as_percent_of_their_mean_size": 8.5}, "ωB97M-V in C-PCM against ωB97M-V": {"on_each_member's_sign": {"agree": 2, "disagree": 0}, "on_each_pair's_order": {"agree": 1, "disagree": 0}, "mean_difference": 1.8, "mean_absolute_difference_as_percent_of_the_mean_size": 3.3, "mean_absolute_difference_in_changes_between_members_as_percent_of_their_mean_size": 6.7}}}]}